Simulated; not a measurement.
{"formula": "W3MoSe6S2", "space_group": "P3m1", "property": "infrared spectrum", "method": {"name": "r²SCAN+rVV10, from the harmonic vibrations at Γ and the Born charges, with the response to a field in r²SCAN", "program": "dft", "known_error": "In our tests of r²SCAN on 200 measured infrared and Raman lines of 41 crystals, half of the frequencies were within 1.6% and nine in ten within 7%, soft ones worst, but no intensity was compared with a measurement."}, "notes": ["By symmetry, the optical modes are 11A1 + 11E, seen in both Raman and infrared spectra.", "Only a few kinds of bond are examined in naming a mode's motion, so it may also stretch others.", "The lines are at their harmonic, transverse frequencies. Stability away from Γ wasn't calculated. Intensities are areas, averaged over directions and for a mole of the formula as it's written. A relative one has the largest as 100. Brackets give the direction of the field that is absorbed. Only the main shares of the kinetic energy are given.", "The values leave out spin–orbit coupling."], "caution": "Some of these results are doubtful; see the notes after them.", "structure": {"cell": {"a": 3.266, "c": 25.963}, "sites": [["W", "1a", 0, 0, 0], ["W", "1a", 0, 0, 0.5003], ["W", "1b", "1/3", "2/3", 0.2459], ["Mo", "1b", "1/3", "2/3", 0.7543], ["Se", "1a", 0, 0, 0.1813], ["Se", "1a", 0, 0, 0.3105], ["Se", "1a", 0, 0, 0.69], ["Se", "1a", 0, 0, 0.8187], ["Se", "1b", "1/3", "2/3", 0.4357], ["Se", "1b", "1/3", "2/3", 0.565], ["S", "1b", "1/3", "2/3", 0.059], ["S", "1b", "1/3", "2/3", 0.941]], "relaxed_in": "r²SCAN+rVV10", "starting_structure": "a calculated one from the Alexandria database"}, "values": {"infrared_active_lines": 22, "strongest_line_cm-1": 290, "its_intensity_km_per_mol": 90.1, "total_intensity_km_per_mol": 170, "highest_polar_longitudinal_frequency_cm-1": 423, "lines": [{"frequency_cm-1": 16, "symmetry": "E (⊥ c)", "relative_intensity": 0, "raman_active": true, "kinetic_energy": "Se 45%, W 43%"}, {"frequency_cm-1": 17, "symmetry": "E (⊥ c)", "relative_intensity": 0, "raman_active": true, "kinetic_energy": "W 50%, Se 33%"}, {"frequency_cm-1": 24, "symmetry": "E (⊥ c)", "relative_intensity": 0, "raman_active": true, "kinetic_energy": "W 42%, Se 36%"}, {"frequency_cm-1": 28, "symmetry": "A1 (∥ c)", "relative_intensity": 0, "raman_active": true, "kinetic_energy": "W 48%, Se 42%"}, {"frequency_cm-1": 29, "symmetry": "A1 (∥ c)", "relative_intensity": 0, "raman_active": true, "kinetic_energy": "W 45%, Se 37%"}, {"frequency_cm-1": 41, "symmetry": "A1 (∥ c)", "relative_intensity": 0, "raman_active": true, "kinetic_energy": "W 43%, Se 34%"}, {"frequency_cm-1": 170, "symmetry": "E (⊥ c)", "relative_intensity": 0, "raman_active": true, "kinetic_energy": "Se 100%"}, {"frequency_cm-1": 176, "symmetry": "E (⊥ c)", "relative_intensity": 0, "raman_active": true, "kinetic_energy": "Se 100%"}, {"frequency_cm-1": 177, "symmetry": "E (⊥ c)", "relative_intensity": 0, "raman_active": true, "kinetic_energy": "Se 100%"}, {"frequency_cm-1": 246, "symmetry": "A1 (∥ c)", "relative_intensity": 0, "raman_active": true, "kinetic_energy": "Se 100%", "motion": "stretches Mo–Se"}, {"frequency_cm-1": 250, "symmetry": "E (⊥ c)", "relative_intensity": 30, "raman_active": true, "kinetic_energy": "Se 54%, W 46%"}, {"frequency_cm-1": 250, "symmetry": "E (⊥ c)", "relative_intensity": 33, "raman_active": true, "kinetic_energy": "Se 54%, W 46%"}, {"frequency_cm-1": 253, "symmetry": "A1 (∥ c)", "relative_intensity": 0, "raman_active": true, "kinetic_energy": "Se 100%"}, {"frequency_cm-1": 255, "symmetry": "A1 (∥ c)", "relative_intensity": 0, "raman_active": true, "kinetic_energy": "Se 100%"}, {"frequency_cm-1": 286, "symmetry": "E (⊥ c)", "relative_intensity": 0, "raman_active": true, "kinetic_energy": "S 100%", "motion": "stretches W–S"}, {"frequency_cm-1": 290, "symmetry": "E (⊥ c)", "relative_intensity": 100, "raman_active": true, "kinetic_energy": "Mo 62%, Se 38%", "motion": "stretches Mo–Se"}, {"frequency_cm-1": 312, "symmetry": "A1 (∥ c)", "relative_intensity": 8, "raman_active": true, "kinetic_energy": "Se 54%, W 46%"}, {"frequency_cm-1": 313, "symmetry": "A1 (∥ c)", "relative_intensity": 0, "raman_active": true, "kinetic_energy": "Se 55%, W 45%"}, {"frequency_cm-1": 340, "symmetry": "E (⊥ c)", "relative_intensity": 5, "raman_active": true, "kinetic_energy": "S 74%, W 26%", "motion": "stretches W–S"}, {"frequency_cm-1": 358, "symmetry": "A1 (∥ c)", "relative_intensity": 8, "raman_active": true, "kinetic_energy": "Mo 62%, Se 38%", "motion": "stretches Mo–Se"}, {"frequency_cm-1": 418, "symmetry": "A1 (∥ c)", "relative_intensity": 0, "raman_active": true, "kinetic_energy": "S 100%", "motion": "stretches W–S"}, {"frequency_cm-1": 423, "symmetry": "A1 (∥ c)", "relative_intensity": 5, "raman_active": true, "kinetic_energy": "S 75%, W 25%", "motion": "stretches W–S"}]}, "ground_state": {"method": "r²SCAN+rVV10", "program": "dft", "energy_above_hull_meV_per_atom": 12, "magnetic_order": "none"}, "notes_on_the_results": {"notes": ["The Born charges, as means over directions and each element's atoms, are −0.74 for W, −1.33 for Mo, 0.53 for Se and 0.20 for S. A line's dipole needn't follow from the mean Born charges, since their principal values run from −1.11 to −0.34 for W, from −1.66 to −0.65 for Mo and from 0.25 to 0.83 for Se.", "The lowest vibration at Γ, at 16 cm⁻¹, is too near zero to tell whether the crystal would distort.", "The remaining notes are on the crystal's structure and ground state.", "At its size, the gap in r²SCAN+rVV10 is typically 20 to 40% too narrow, by our tests, and can be under half the real one."]}, "run_times": {"this_property": ["r²SCAN+rVV10 finite-difference Γ-point phonons with their ground state (12 atoms, 225 k-points): 3.8 min on 16 vCPUs (AMD EPYC).", "r²SCAN DFPT permittivity and Born charges with their ground state (12 atoms, 225 k-points, further k-points of its own for the field's response): 70 s on 16 vCPUs (AMD EPYC).", "Together these used 79 vCPU-minutes."]}}